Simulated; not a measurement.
{"formula": "K2MgBeAs2", "space_group": "Ibam", "property": "refractive index and optical absorption", "method": {"name": "r²SCAN by independent particles, moved to HSE06's gap, without excitons, local fields, phonons or spin–orbit coupling", "program": "dft", "known_error": "In our tests on 54 crystals with direct gaps over 1.2 eV, it missed the refractive index measured below the gap by 3% on average, while Abbe numbers were about a quarter too high, and absorption near the edge was often only half the measured."}, "notes": ["The onsets share the error of HSE06's gap. In our tests on 150 semiconductors to which it gave 1 to 4 eV, HSE06 missed the measured gap by 0.3 eV on average, and was up to about 1 eV too narrow in ionic ones.", "The remaining notes are on the crystal's structure and ground state.", "The gap in r²SCAN is typically 20 to 30% too narrow, by our tests."], "caution": "Some of these results are doubtful; see the notes after them.", "values": {"refractive_index_at_long_wavelengths": 2.61, "electronic_permittivity": 6.79, "refractive_index_at_589_nm": 3.0, "refractive_index_at_589_nm_by_polarisation": {"along a": 3.08, "along b": 2.85, "along c": 3.08}, "birefringence_at_long_wavelengths": 0.102, "birefringence_at_589_nm": 0.227, "abbe_number": null, "onset_of_direct_absorption_at_1_per_μm_eV": 2.1, "onset_above_band_gap_eV": 0.1, "onset_of_direct_absorption_at_10_per_μm_eV": 2.95, "direct_absorption_at_589_nm_per_μm": 1.0, "efficiency_of_an_ideal_solar_cell_0.5_μm_thick_by_direct_absorption_percent": 18.9}, "structure": {"cell": {"a": 6.112, "b": 15.346, "c": 6.127}, "sites": [["K", "8j", 0.2487, 0.1753, 0], ["Mg", "4a", 0, 0, 0.25], ["Be", "4b", 0.5, 0, 0.25], ["As", "8j", 0.2202, 0.4124, 0]], "relaxed_in": "r²SCAN", "starting_structure": "a calculated one from the Alexandria database"}, "ground_state": {"method": "r²SCAN", "program": "dft", "energy_above_hull_meV_per_atom": 75, "magnetic_order": "none"}, "notes_on_the_results": {"notes": ["Every transition is moved up by 0.17 eV, which makes the least direct gap 2.04 eV, as in HSE06. The band gap in HSE06 is 2.00 eV, and without phonons nothing is absorbed between the two.", "The transition across r²SCAN's least direct gap, at Γ, is allowed: its Kane energy 2|p|²/m is 5.72 eV, as a mean over polarisations (8.7 along a, 0.00 along b and 8.5 along c). That is summed over the 2 transitions within about 0.03 eV of the lowest.", "Some polarisation reaches 1 per μm at 2.07 eV, and at 2.66 eV all of them do, a spread of 0.59 eV. By axis, it is first reached at 2.07 eV along a, 2.66 eV along b and 2.09 eV along c.", "Up to 9 eV, the mean ε₂, smoothed by 0.1 eV, has peaks of 8.6 at 3.3 eV, 13 at 4.2 eV and 11 at 5.4 eV.", "Light of 589 nm lies above the direct gap, so the index there is the real part of a complex one, which we haven't tested and which can change fast with the wavelength. The mean index rises by 0.2985 from 656 to 486 nm, for an Abbe number of 6.7, which doesn't count, since the crystal absorbs at or near those wavelengths.", "Sunlight (AM1.5G) offers 14.5 mA/cm² above the band gap of 2.00 eV, of which a film 500 nm thick on a mirror, with no reflection at its front, absorbs 12.1. With only the radiative loss of a perfect absorber with that gap, a film's efficiency would be 18.9%.", "Spin–orbit coupling, which is left out, narrows the band gap by 0.08 eV, and may move the onsets by as much."]}, "run_times": {"this_property": ["HSE06 single point with band energies (12 atoms, 32 k-points, bands at 7 k-points): 24 s on 16 vCPUs (Intel Xeon).", "r²SCAN single point with independent-particle optics (12 atoms, 64 k-points, 114 bands, k·p interpolation between the k-points): 2.0 min on 4 vCPUs (Intel Xeon).", "r²SCAN single point with independent-particle optics (12 atoms, 64 k-points, 1 k-point for the optics, 21 empty bands): 34 s on 4 vCPUs (Intel Xeon).", "Together these used 17 vCPU-minutes."]}}